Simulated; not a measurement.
{"formula": "Ca2CoRuO6", "space_group": "P-1", "property": "refractive index and optical absorption", "method": {"name": "r²SCAN+U by independent particles, moved to HSE06's gap, without excitons, local fields, phonons or spin–orbit coupling", "program": "dft", "known_error": "We have no test on magnets, and in our tests on 54 other crystals with direct gaps over 1.2 eV, it missed the refractive index measured below the gap by 3% on average."}, "notes": ["Those differ slightly, which adds to the error of any difference between the runs, and can by itself fail a check.", "The onsets share the error of HSE06's gap. In our tests on 44 magnetic insulators of 3d metals, HSE06 missed the measured gap, mostly an edge of absorption, by 0.7 eV on average, and was usually too wide.", "The remaining notes are on the crystal's structure and ground state.", "A non-collinear magnetic order, of which none was calculated, may be lower.", "r²SCAN+U can choose the wrong magnetic order, or give one to a crystal that really has none."], "caution": "Some of these results are doubtful; see the notes after them.", "structure": {"cell": {"a": 5.36, "b": 5.391, "c": 5.386, "alpha": 119.05, "beta": 91.42, "gamma": 118.61}, "sites": [["Ca", "2i", 0.2639, 0.5177, 0.7645], ["Co", "1a", 0, 0, 0], ["Ru", "1f", 0.5, 0, 0.5], ["O", "2i", 0.1634, 0.9058, 0.6504], ["O", "2i", 0.3061, 0.512, 0.2047], ["O", "2i", 0.2996, 0.0031, 0.1968]], "relaxed_in": "r²SCAN+U (U = 2.3 eV on Co)", "starting_structure": "a calculated one from the Alexandria database"}, "values": {"refractive_index_at_long_wavelengths": 2.6, "electronic_permittivity": 6.74, "refractive_index_at_589_nm": 3.01, "refractive_index_at_589_nm_by_polarisation": {"at 49° from b": 2.81, "at 43° from c": 2.88, "at 40° from a": 3.35}, "birefringence_at_long_wavelengths": 0.215, "birefringence_at_589_nm": 0.537, "abbe_number": null, "onset_of_direct_absorption_at_1_per_μm_eV": 2.34, "onset_above_band_gap_eV": 0.12, "onset_of_direct_absorption_at_10_per_μm_eV": 2.46, "direct_absorption_at_589_nm_per_μm": 0, "efficiency_of_an_ideal_solar_cell_0.5_μm_thick_by_direct_absorption_percent": 15.0}, "ground_state": {"method": "r²SCAN+U", "program": "dft", "energy_above_hull_meV_per_atom": 35, "magnetic_order": "antiferromagnetic", "kind_of_order_is_decided_in_this_method": false}, "notes_on_the_results": {"notes": ["Every transition is moved up by 1.23 eV, which makes the least direct gap 2.28 eV, as in HSE06. The band gap in HSE06 is 2.22 eV, and without phonons nothing is absorbed between the two.", "The transition across r²SCAN+U's least direct gap is forbidden or nearly so: its Kane energy 2|p|²/m is under 0.01 eV. No transition at that point up to 3.0 eV higher has a mean Kane energy of 1 eV.", "The polarisations' onsets lie close together: their spread, from where one reaches 1 per μm to where all do, is 0.04 eV.", "Up to 9 eV, the mean ε₂, smoothed by 0.1 eV, has peaks of 5.9 at 3.0 eV, 8.1 at 4.0 eV and 4.1 at 6.7 eV.", "The mean index rises by 0.5337 from 656 to 486 nm, for an Abbe number of 3.8, which doesn't count, since the crystal absorbs at or near those wavelengths.", "The mean indices, the absorption, its onsets and the efficiency are from n and k averaged over the three principal polarisations, whose permittivities are the eigenvalues of the complex tensor. The electronic permittivity is the mean of those eigenvalues in the static limit, and so needn't be the mean index squared.", "Sunlight (AM1.5G) offers 10.3 mA/cm² above the band gap of 2.22 eV, of which a film 500 nm thick on a mirror, with no reflection at its front, absorbs 8.5 by direct transitions. With only the radiative loss of a perfect absorber with that gap, a film's efficiency would be 15.0%. That is as uncertain as the absorption near the edge.", "The shift exceeds the gap that it corrects, so the strength of the absorption near the edge is uncertain. Where that absorption is strong, the index is uncertain too, even at long wavelengths. In a magnet one shift for all transitions is crude, and those within an ion's own shell, which colour many such crystals, are missing. Its magnetic order, with its orbitals, has less symmetry than the given structure, and so adds to any difference between polarisations. Domains, or warmth, would average that part out.", "HSE06 can hold up moments and open a false gap in a compound of a 4d or 5d metal that is really a metal, as many ruthenates and molybdates are.", "The remaining notes are on the crystal's structure and ground state.", "Another structure of this formula, one built by analogy with a form of Ca₂FeRuO₆, in space group P2_1/c, lies below the crystal.", "In its magnetic order, a distortion shifts atoms by up to 0.05 Å, which is averaged out in the structure that is given.", "The crystal has moments on Ru, which has no U, and in our tests on such compounds the gap in r²SCAN+U was typically a third of HSE06's.", "The ground state leaves out spin–orbit coupling, which is strong on Ru, and can change or remove the moments, and with them the order and any gap.", "In r²SCAN+U, a start with all its Co switched from high to low spin relaxes to about 67 meV per switched Co above the ground state, and to 51 in the best order found for the remaining spins. Any remaining spins were started parallel, so a start's first figure includes whatever that costs against their best order.", "In r²SCAN+U, a second search of the magnetic orders, which began from 0.1 μB on at least one Co, ends 5.1 meV per atom above the ground state. The balance between spin states depends strongly on the U, so the real crystal may be in another.", "A state with lower spins lies too close for these few starts to rule it out, so the kind of order isn't decided.", "Its competing phases had fewer starts in their searches, so one with Co may have a lower state too, which would raise the energy above the hull."]}, "run_times": {"this_property": ["HSE06 single point with band energies (40 atoms, 18 k-points, bands at 12 k-points, spin-polarised): 4.5 min on 32 vCPUs (Intel Xeon).", "PBEsol+U single point (40 atoms, 6 k-points, spin-polarised): 38 s on 4 vCPUs (Intel Xeon).", "PBEsol+U single point (40 atoms, 6 k-points, spin-polarised): 17 s on 16 vCPUs (Intel Xeon).", "PBEsol+U search for the lowest filling of the orbitals (40 atoms, 6 k-points, spin-polarised, light settings): 8.9 min on 4 vCPUs (Intel Xeon).", "HSE06 single point with band energies (40 atoms, 18 k-points, bands at 12 k-points, spin-polarised): 31 min on 32 vCPUs (Intel Xeon).", "r²SCAN+U single point with independent-particle optics, 2 runs (40 atoms, 128 k-points, spin-polarised): 22 min (1 k-point for the optics, 129 empty bands) and 2.2 h (184 empty bands, k·p interpolation between the k-points) on 16 vCPUs (Intel Xeon).", "Together these used 60 vCPU-hours."]}}